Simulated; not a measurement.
{"formula": "Zn(NO3)2", "space_group": "R3", "property": "electric field gradients and quadrupole couplings", "method": {"name": "r²SCAN+rVV10", "program": "dft", "known_error": "In our tests on 74 crystals, 83 quadrupole couplings of various elements lay typically 10% from the measured ones, and within 25% four times in five, though small ones can be far off."}, "notes": ["The gradients are for atoms at rest. Vzz is the tensor's principal value of largest size. A coupling is the size of eQVzz/h, for the isotope's tabulated quadrupole moment Q (Stone, IAEA, INDC(NDS)-0833, 2021). A site's number counts its element's sites in the structure's order.", "The remaining notes are on the crystal's structure and ground state.", "The gap of an oxide of Zn, Cd, In or tetravalent Sn in r²SCAN+rVV10 is often half the real one."], "caution": "Some of these results are doubtful; see the notes after them.", "structure": {"cell": {"a": 4.59, "c": 15.607}, "sites": [["Zn", "3a", 0, 0, 0], ["N", "3a", 0, 0, 0.251], ["N", "3a", 0, 0, 0.4169], ["O", "9b", 0.0621, 0.6703, 0.9181], ["O", "9b", 0.0622, 0.3916, 0.083]], "relaxed_in": "r²SCAN+rVV10", "starting_structure": "a calculated one from the Alexandria database"}, "values": {"sites": {"Zn": {"Vzz_1e21_V_per_m2": -2.44, "asymmetry": 0.0, "isotope": "67Zn", "quadrupole_coupling_size_MHz": 7.2, "highest_NQR_line_MHz": 2.16}, "N1": {"Vzz_1e21_V_per_m2": -0.62, "asymmetry": 0.0, "Vzz_axis": "along c", "isotope": "14N", "quadrupole_coupling_size_MHz": 0.307, "highest_NQR_line_MHz": 0.23}, "N2": {"Vzz_1e21_V_per_m2": -0.59, "asymmetry": 0.0, "Vzz_axis": "along c", "isotope": "14N", "quadrupole_coupling_size_MHz": 0.29, "highest_NQR_line_MHz": 0.217}, "O1": {"Vzz_1e21_V_per_m2": 21.6, "asymmetry": 0.85, "isotope": "17O", "quadrupole_coupling_size_MHz": 13.4, "highest_NQR_line_MHz": 3.62}, "O2": {"Vzz_1e21_V_per_m2": 21.6, "asymmetry": 0.86, "isotope": "17O", "quadrupole_coupling_size_MHz": 13.4, "highest_NQR_line_MHz": 3.62}}}, "ground_state": {"method": "r²SCAN+rVV10", "program": "dft", "energy_above_hull_meV_per_atom": 67, "magnetic_order": "none"}, "notes_on_the_results": {"notes": ["By Löwdin's projections, N1's p orbital along the axis of Vzz holds 1.16 electrons, and the two across it 0.98 each on average; N2's p orbital along the axis of Vzz holds 1.15 electrons, and the two across it 0.98 each on average. These counts move charge from anions to cations, so they compare only between sites with like neighbours, and to about 0.03 electron. In our tests an imbalance of under 0.2 electron followed the gradient poorly.", "Where the asymmetry is near 1, Vzz's sign and axis say little.", "The remaining notes are on the crystal's structure and ground state.", "The crystal lies 67 meV per atom above another structure of this formula, one built by analogy with a form of CoN₂O₆, in space group R-3."]}, "run_times": {"this_property": ["r²SCAN+rVV10 single point with electric field gradients (9 atoms, 448 k-points): 23 s on 4 vCPUs (Intel Xeon).", "r²SCAN+rVV10 single point (9 atoms, 448 k-points): 35 s on 4 vCPUs (Intel Xeon).", "Together these used 3.9 vCPU-minutes."]}}